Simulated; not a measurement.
{"formula": "YNi4Cd", "space_group": "F-43m", "property": "electron–phonon coupling and superconductivity", "method": {"name": "An attempt at harmonic phonons and their coupling to the electrons by linear response in r²SCAN, without spin–orbit coupling, and then at the isotropic Eliashberg equations, with an assumed μ* of 0.13, the conventional value (arXiv:cond-mat/9604124), which we take at the phonons' root mean square energy", "program": "dft", "known_error": "In our tests on 39 superconductors it gave 0.3 to 5.5 times the measured transition temperature, and typically 1.3 times, on 20 its λ was typically 1.5 times the value inferred from experiment, and a few metals that hardly superconduct, or don't, got transitions of up to 12 K."}, "caution": "Some of these results are doubtful; see the notes after them.", "values": {"electron_phonon_coupling_lambda": null, "superconducting_temperature_K": null}, "structure": {"cell": {"a": 6.97}, "sites": [["Y", "4a", 0, 0, 0], ["Ni", "16e", 0.6238, 0.6238, 0.6238], ["Cd", "4c", 0.25, 0.25, 0.25]], "relaxed_in": "r²SCAN", "starting_structure": "a calculated one from the Open Quantum Materials Database"}, "ground_state": {"method": "r²SCAN", "program": "dft", "energy_above_hull_meV_per_atom": 0, "magnetic_order": "ferromagnetic", "kind_of_order_is_decided_in_this_method": false}, "notes_on_the_results": {"notes": ["No value is given. The ground state has moments, which a run in PBEsol didn't keep, and this calculation is of the crystal without them.", "The run's numbers follow all the same. They may be far off.", "The DFT code relaxed the crystal again in r²SCAN, where its volume is 0.2% smaller. Linear response gave its harmonic phonons and their coupling to the electrons, on a mesh that stands for a supercell 12 Å wide. The electrons' smearing of 0.4 eV, with which the phonons were calculated, can hide a weak charge-density wave. For the sums over the Fermi surface, the phonons and their coupling were interpolated onto a much denser mesh.", "Coupling: λ = 0.13, with 0.61 states per eV per atom at r²SCAN's Fermi level. The phonons that couple have a logarithmic mean of 18.6 meV and a root mean square of 20.4 meV, so λ⟨ω²⟩ = 54 meV². That product goes inversely as the mass of the atoms that move, so it weighs light atoms most, and compares the strength of scattering only between crystals of like masses. The highest phonon is 36.6 meV.", "Phonons under 18.6 meV give half of λ. By wavevector, the 42% of the zone that couples most strongly gives half. The three lowest of the 18 branches give 12%. By the atoms that move, Y gives 0.02, Ni gives 0.10 and Cd gives 0.02.", "Transition: the isotropic Eliashberg equations give none down to 0.1 K with an assumed repulsion of μ* = 0.13, or even 0.10.", "The coupling makes the electrons 1 + λ = 1.13 times as heavy, and with that their heat capacity over the temperature is γ = 9.80 mJ/(mol K²) per formula unit. The bands alone give a plasma energy of E = 3.7 eV and a Fermi speed of v = 0.35 × 10⁶ m/s, in the mean over directions. With no isotropic transition, no gap, penetration depth or coherence length is given.", "With an eighth of the points on the mesh for the Fermi surface, λ comes out 2% lower. The full mesh's density of states is within 3% of the converged one. The phonons' own mesh wasn't refined. At q = (0.5, 0.5, 0.5) in the reciprocal axes of the cell that is given, where a distortion would double the primitive cell, the phonons are merely interpolated, so an instability there could be missed.", "The remaining notes are on the crystal's structure and ground state.", "The magnetic order is undecided, since the lowest states are too close to rank with confidence. DFT often gives a metal weak moments that the real one lacks, so this one's may not be real."]}, "run_times": {"this_property": ["r²SCAN single point, 2 runs (6 atoms): 4 s (5×5×5 k-mesh) and 8 s (1,024 k-points) on 4 vCPUs (AMD EPYC).", "r²SCAN relaxation (6 atoms, 432 k-points, 5 steps): 10 s on 4 vCPUs (AMD EPYC).", "r²SCAN DFPT electron–phonon coupling with its ground state, Boltzmann resistivity and Eliashberg equations (6 atoms, 432 k-points, 16-point q-mesh, 8,192-point fine k- and q-mesh): 13 min on 16 vCPUs (AMD EPYC).", "Together these used 3.4 vCPU-hours."]}}